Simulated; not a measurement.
{"formula": "Ag2SbSeS2", "space_group": "Cmc2_1", "property": "relaxed structure and formation energy", "method": {"name": "r²SCAN+rVV10", "program": "dft"}, "notes": ["The values with spin–orbit coupling rest on a further run, with no atom moved. All the others leave it out.", "The hull is built from a list of measured and predicted phases of these elements, in the same method. Most of those were relaxed by a learned potential and then loosely by DFT, which in a few left the potential's cell as it was.", "In our tests the cohesive energies of 22 transition metals missed by 0.4 eV per atom on average, and a compound carries its elements' errors in proportion.", "The states at the Fermi level are averaged over about 0.1 eV.", "The formation energy is relative to fcc Ag, rhombohedral Sb, trigonal Se and orthorhombic S₈.", "Our list of phases has no other structure of this formula, so none was compared."], "structure": {"cell": {"a": 11.975, "b": 6.86, "c": 7.395}, "sites": [["Ag", "8b", 0.182, 0.2028, 0], ["Sb", "4a", 0, 0.2875, 0.4593], ["Se", "4a", 0, 0.3625, 0.85], ["S", "8b", 0.1624, 0.1339, 0.3295]], "relaxed_in": "r²SCAN+rVV10", "before_relaxation": {"source": "a calculated one from the Alexandria database", "space_group": "Cmc2_1", "cell": {"a": 12.175, "b": 7.133, "c": 7.422}, "sites": [["Ag", "8b", 0.1759, 0.1695, 0], ["Sb", "4a", 0, 0.3038, 0.47], ["Se", "4a", 0, 0.3517, 0.8583], ["S", "8b", 0.1646, 0.1569, 0.3453]]}}, "values": {"formation_energy_eV_per_atom": -0.089, "energy_above_hull_meV_per_atom": 119, "cohesive_energy_eV_per_atom": 3.09, "band_gap_eV": 0.0, "states_at_fermi_level_per_eV_per_atom": 0.4, "unenhanced_sommerfeld_coefficient_mJ_per_K2_per_mol_of_atoms": 0.95, "density_g_per_cm3": 5.25, "volume_Å3_per_atom": 25.31, "magnetic_order": "none", "formation_energy_with_spin_orbit_eV_per_atom": -0.086, "band_gap_with_spin_orbit_eV": 0.0, "states_at_fermi_level_with_spin_orbit_per_eV_per_atom": 0.39, "dimensions_of_bonding": 3, "is_polar": true, "nearest_neighbours_Å": {"Sb–S": 2.41, "Ag–S": 2.49, "Sb–Se": 2.53}, "neighbours": {"Ag": "3 S (1 at 2.49, 1 at 2.51 and 1 at 2.64 Å) and 1 Se at 2.68 Å [AgS₃Se, with angles of 95 to 130°]", "Sb": "2 S at 2.41 Å and 2 Se at 2.53 and 2.93 Å [SbS₂Se₂, with angles of 99, 107, 108 and 118°]", "Se": "2 Sb at 2.53 and 2.93 Å and 2 Ag at 2.68 Å", "S": "1 Sb at 2.41 Å and 3 Ag (1 at 2.49, 1 at 2.51 and 1 at 2.64 Å)"}, "shortest_distances_of_other_pairs_Å": {"Ag–Ag": 3.8, "Ag–Sb": 3.82}, "lowest_mixture_of_other_formulas": [{"formula": "Ag3SbS3", "space_group": "P2_1/c", "share_of_atoms": 0.389, "formation_energy_eV_per_atom": -0.21, "structure_is_from": "the Materials Project"}, {"formula": "AgSbS2", "space_group": "C2/c", "share_of_atoms": 0.333, "formation_energy_eV_per_atom": -0.26, "structure_is_from": "the Materials Project"}, {"formula": "AgSe2", "space_group": "Pa-3", "share_of_atoms": 0.167, "formation_energy_eV_per_atom": -0.088, "structure_is_by_analogy": true}, {"formula": "AgSbSe2", "space_group": "C2/c", "share_of_atoms": 0.111, "formation_energy_eV_per_atom": -0.231, "structure_is_by_analogy": true}], "energy_above_that_mixture_meV_per_atom": 119}, "notes_on_the_results": {"notes": ["DFT reaches this structure both by itself and after a learned potential has taken the relaxation's first steps. No distortion of lower symmetry was looked for, except any that an order of spins or orbitals brings, so the crystal may be unstable against one.", "Through its 1 Se and 3 S, Ag shares corners with 7 Ag (Ag–S/Se–Ag 95 to 129°) and 5 Sb. Through its 2 Se and 2 S, Sb shares corners with 10 Ag and 2 Sb (Sb–Se–Sb 119°).", "No lower state came from starting with parallel spins. The first, coarse run had moments, which died in the relaxation."], "on_the_method": {"known_error": "On compounds with a large volume per atom in our tests, it missed measured formation enthalpies by 0.06 eV per atom and volumes by 1.7% on average. Its competing phases and elements may have used any of our builds. Put on one zero, their energies agreed within 0.13 meV per atom in nine of ten, but about one magnetic run in fifty ended in another state."}}, "run_times": {"relaxation_and_ground_state": ["The learned potential PET-MAD, first guess at the structure, which DFT may not use (12 atoms): 11 s on 4 vCPUs (Intel Xeon).", "r²SCAN+rVV10 single point, 3 runs (12 atoms): from 20 s (5×5×5 k-mesh, light settings) to 27 s (36 k-points, spin-polarised) on 4 vCPUs (AMD EPYC), summing to 72 s.", "r²SCAN+rVV10 single point, 3 runs (12 atoms): from 13 s (5×5×5 k-mesh, spin-polarised, light settings) to 16 s (300 k-points) on 16 vCPUs (AMD EPYC), summing to 45 s.", "r²SCAN+rVV10 relaxation, 4 runs (12 atoms): from 13 s (48 k-points, 6 steps) to 47 s (128 k-points, spin-polarised, 8 steps) on 16 vCPUs (AMD EPYC), summing to 2.1 min.", "r²SCAN+rVV10 single point with band energies (12 atoms, 144 k-points, bands at 137 k-points): 24 s on 16 vCPUs (AMD EPYC).", "r²SCAN+rVV10 single point with density of states (12 atoms, 90 k-points, 720-point k-mesh for the density of states): 19 s on 16 vCPUs (AMD EPYC).", "r²SCAN+rVV10+SOC single point with density of states (12 atoms, 90 k-points, 720-point k-mesh for the density of states): 63 s on 16 vCPUs (AMD EPYC).", "Together these used 80 vCPU-minutes."]}}